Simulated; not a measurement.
{"series": "Si adatoms on faces of Rh", "what_changes": "the face", "about": "These values are gathered from the members' own records, and the series may have further members that aren't given here. A pair of members is compared in the methods that have both. The methods disagree on it if two put it in opposite orders, each by more than any stated margin, and it's otherwise too close to tell if one is within that margin. Signs are counted likewise. A percentage is null where the mean size is within the margin. Agreement between methods doesn't show that they're right.", "quantities": [{"quantity": "barrier for hopping, in the easiest direction, in eV", "methods_and_checks": ["Plane-wave PAW in the DFT code. Sites and paths were searched on a learned potential that was corrected to each member's first method, and were converged in every semilocal one, while any hybrid's values are single points. A barrier for hopping is the highest saddle on the lowest route that was found from the adatom's lowest site to a copy of it, less that site's energy. On flat faces, mostly of metals, r²SCAN+rVV10's barriers have a median error of 26% against 87 measurements, which misses our mark of 20%."], "members": [{"member": "Rh(100)", "note": "Its own record lists a doubt."}, {"member": "Rh(110)", "note": "Its own record lists a doubt.", "PBEsol": 0.267, "r²SCAN+rVV10": 0.204, "RPBE": 0.211}, {"member": "Rh(111)", "note": "Its own record lists a doubt.", "PBEsol": 0.319, "r²SCAN+rVV10": 0.341, "RPBE": 0.304}]}, {"quantity": "barrier for exchange with a surface atom, in eV", "methods_and_checks": ["Plane-wave PAW in the DFT code. Sites and paths were searched on a learned potential that was corrected to each member's first method, and were converged in every semilocal one, while any hybrid's values are single points. In an exchange the adatom takes a surface atom's place, and that atom becomes the adatom. On flat faces, mostly of metals, r²SCAN+rVV10's barriers have a median error of 26% against 87 measurements, which misses our mark of 20%."], "members": [{"member": "Rh(100)", "note": "Its own record lists a doubt.", "r²SCAN+rVV10": 0.984, "PBEsol": 1.099, "RPBE": 0.822}, {"member": "Rh(110)", "note": "Its own record lists a doubt.", "PBEsol": 0.675, "r²SCAN+rVV10": 0.458, "RPBE": 0.504}], "agreement": {"margin": 0.02, "all methods": {"on_each_member's_sign": {"agree": 2, "disagree": 0}, "on_each_pair's_order": {"agree": 1, "disagree": 0}}, "PBEsol against r²SCAN+rVV10": {"on_each_member's_sign": {"agree": 2, "disagree": 0}, "on_each_pair's_order": {"agree": 1, "disagree": 0}, "mean_difference": 0.166, "mean_absolute_difference_as_percent_of_the_mean_size": 23.0, "mean_absolute_difference_in_changes_between_members_as_percent_of_their_mean_size": 19.4}, "RPBE against r²SCAN+rVV10": {"on_each_member's_sign": {"agree": 2, "disagree": 0}, "on_each_pair's_order": {"agree": 1, "disagree": 0}, "mean_difference": -0.058, "mean_absolute_difference_as_percent_of_the_mean_size": 14.4, "mean_absolute_difference_in_changes_between_members_as_percent_of_their_mean_size": 39.5}}}, {"quantity": "adsorption energy, in eV", "methods_and_checks": ["Plane-wave PAW in the DFT code. Sites and paths were searched on a learned potential that was corrected to each member's first method, and were converged in every semilocal one, while any hybrid's values are single points. An adsorption energy is from the clean slab and the free atom, and is negative where the atom binds. Against 26 measured adsorption energies of metal atoms, nearly all on metals, r²SCAN+rVV10's median error is 26% (0.53 eV; always guessing the measured median gives 15%), and it binds too strongly in 21. That misses our mark of 10%."], "members": [{"member": "Rh(100)", "note": "Its own record lists a doubt.", "r²SCAN+rVV10": -7.021, "PBEsol": -7.133, "RPBE": -6.141}, {"member": "Rh(110)", "note": "Its own record lists a doubt.", "PBEsol": -7.071, "r²SCAN+rVV10": -6.758, "RPBE": -6.02}, {"member": "Rh(111)", "note": "Its own record lists a doubt.", "PBEsol": -6.226, "r²SCAN+rVV10": -6.084, "RPBE": -5.331}], "agreement": {"margin": 0.02, "all methods": {"on_each_member's_sign": {"agree": 3, "disagree": 0}, "on_each_pair's_order": {"agree": 3, "disagree": 0}}, "PBEsol against r²SCAN+rVV10": {"on_each_member's_sign": {"agree": 3, "disagree": 0}, "on_each_pair's_order": {"agree": 3, "disagree": 0}, "mean_difference": -0.189, "mean_absolute_difference_as_percent_of_the_mean_size": 2.9, "mean_absolute_difference_in_changes_between_members_as_percent_of_their_mean_size": 21.5}, "RPBE against r²SCAN+rVV10": {"on_each_member's_sign": {"agree": 3, "disagree": 0}, "on_each_pair's_order": {"agree": 3, "disagree": 0}, "mean_difference": 0.79, "mean_absolute_difference_as_percent_of_the_mean_size": 11.9, "mean_absolute_difference_in_changes_between_members_as_percent_of_their_mean_size": 15.2}}}]}